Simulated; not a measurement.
{"formula": "CdPaF6", "space_group": "Fm-3m", "property": "effective masses", "method": {"name": "r²SCAN without spin–orbit coupling or phonons, as the bare bands' conductivity masses, averaged over each edge's carriers at 300 K", "program": "The DFT code and BoltzTraP2 26.3.1", "known_error": "We have no test on magnets or on bands as narrow as its holes', whose masses depend strongly on the functional, and whose real carriers often hop as small polarons."}, "notes": ["The distance to the next band is the least at one k-point, among the states within 0.1 eV of the edge.", "A density-of-states mass is that of one band with both spins which would hold as many carriers.", "The moments are held in their order, which a real crystal may have lost at 300 K. Another order, even of nearly the same energy, can halve or double a heavy mass.", "Values are capped at 50 mₑ. A heavier mass is only rough, and the interpolation's noise can make it far too light.", "In reality an actinide's 5f bands are much changed by spin–orbit coupling and by correlation, which are left out, so the figures for any edge that is made of them are only a rough guide.", "The remaining notes are on the crystal's structure and ground state.", "Few compounds of Pa have been made, so a missing competing phase is likelier than usual.", "A partly filled 5f shell has several states in r²SCAN, and a calculation can end in one that is up to 0.1 eV per atom above the lowest, with another gap and another ranking of the magnetic orders.", "r²SCAN puts the filled 5f levels of protactinium too high and the empty ones too low, so the real gap may be much wider than r²SCAN's, as it was by 1.5 to 2 eV in our tests of three dioxides.", "With spin–orbit coupling a gap in r²SCAN is usually too narrow, so it needn't be nearer the real one than the gap without.", "r²SCAN can choose the wrong magnetic order, or give one to a crystal that really has none."], "caution": "Some of these results are doubtful; see the notes after them.", "values": {"electron_mass_mₑ": 2.5, "electron_density_of_states_mass_mₑ": 1.4, "effective_density_of_conduction_states_at_300_K_per_cm3": 4.1e+19, "conduction_bottom_at": "Γ", "distance_to_the_next_conduction_band_of_its_spin_eV": 0.46, "distance_to_the_conduction_bottom_of_the_other_spin_eV": 0.05, "hole_mass_mₑ": "over 50", "hole_density_of_states_mass_mₑ": 32, "effective_density_of_valence_states_at_300_K_per_cm3": 4.6e+21, "valence_top_at": "W", "distance_to_the_next_valence_band_of_its_spin_eV": "over 3", "distance_to_the_valence_top_of_the_other_spin_eV": "over 3"}, "structure": {"cell": {"a": 8.843}, "sites": [["Cd", "4a", 0, 0, 0], ["Pa", "4b", 0.5, 0.5, 0.5], ["F", "24e", 0.2513, 0, 0]], "relaxed_in": "r²SCAN", "starting_structure": "a calculated one from the Alexandria database"}, "ground_state": {"method": "r²SCAN", "program": "dft", "energy_above_hull_meV_per_atom": 75, "magnetic_order": "ferromagnetic", "kind_of_order_is_decided_in_this_method": false}, "notes_on_the_results": {"notes": ["Holes, whose edge lies at W: 590 mₑ in all directions. Their density-of-states mass, that of one band with both spins which would hold as many carriers as all their valleys do, is 32.4 mₑ. At the edge's own wavevector, the next band of its spin lies 5.31 eV lower. Among the states within 0.1 eV of the edge, that vertical distance falls to about 5.01 eV. The other spin's edge lies about 4.93 eV lower.", "The gap of these bands, 1.37 eV, is well under HSE06's, 2.83, so their edges may be other states than the real ones, or have other shapes.", "The remaining notes are on the crystal's structure and ground state.", "The ground state's moments on protactinium are the spins alone, without the orbital moments that spin–orbit coupling brings. The real moments on protactinium, and their order, may be quite different, or they may vanish.", "The magnetic order is undecided, since the lowest states are too close to rank with confidence."]}, "run_times": {"this_property": ["r²SCAN single point with band energies, 2 runs (8 atoms, 6×6×6 k-mesh, spin-polarised): 15 s (bands at 20 k-points) and 15 s (bands at 14 k-points) on 4 vCPUs (Intel Xeon).", "r²SCAN single point with band energies, 3 runs (8 atoms, 6×6×6 k-mesh, spin-polarised): from 10 s (bands at 100 k-points) to 28 s (bands at 320 k-points) on 16 vCPUs (Intel Xeon), summing to 53 s.", "BoltzTraP2, band interpolation and Boltzmann transport (8 atoms, 3 bands, 94 irreducible k-points): 4 s on 4 vCPUs (Intel Xeon).", "Together these used 16 vCPU-minutes."]}}